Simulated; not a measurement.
{"formula": "Mg(NO3)2", "space_group": "P-3m1", "property": "band gap", "method": {"name": "HSE06, without phonons or spin–orbit coupling, but for the values that name the coupling", "program": "dft", "known_error": "In our tests on 150 semiconductors to which it gave 1 to 4 eV, HSE06 missed the measured gap by 0.3 eV on average, and was up to about 1 eV too narrow in ionic ones."}, "caution": "The crystal's structure or ground state is in some doubt; see the notes after the results.", "structure": {"cell": {"a": 5.018, "c": 5.03}, "sites": [["Mg", "1a", 0, 0, 0], ["N", "2d", "1/3", "2/3", 0.2331], ["O", "6i", 0.1903, 0.8097, 0.2389]], "relaxed_in": "r²SCAN+rVV10", "starting_structure": "a calculated one from the Alexandria database"}, "values": {"band_gap_eV": 3.89, "gap_type": "direct", "valence_top_at": "Γ", "conduction_bottom_at": "Γ", "least_direct_gap_eV": 3.89, "band_gap_with_spin_orbit_eV": 3.89}, "ground_state": {"method": "r²SCAN+rVV10", "program": "dft", "energy_above_hull_meV_per_atom": 79, "band_gap_eV": 2.45, "magnetic_order": "none"}, "notes_on_the_results": {"notes": ["Spin–orbit coupling doesn't change the gap in r²SCAN on this structure, and so is taken not to change HSE06's.", "The remaining notes are on the crystal's structure and ground state.", "The crystal lies 79 meV per atom above another structure of this formula, one from the Materials Project in space group Pa-3."]}, "run_times": {"this_property": ["HSE06 single point with band energies (9 atoms, 5×5×5 k-mesh, bands at 1 k-point): 8 s on 16 vCPUs (AMD EPYC).", "r²SCAN single point, 2 runs (9 atoms): 5 s (5×5×5 k-mesh) and 7 s (486 k-points) on 4 vCPUs (Intel Xeon).", "r²SCAN single point with band energies, 2 runs (9 atoms, 5×5×5 k-mesh): 5 s (bands at 4 k-points) and 8 s (bands at 75 k-points) on 4 vCPUs (Intel Xeon).", "r²SCAN+SOC single point with band energies (9 atoms, 5×5×5 k-mesh, with a search for the band edges over many further k-points): 11 s on 16 vCPUs (Intel Xeon).", "Together these used 6.7 vCPU-minutes.", "Of these, the runs added for a study of the band edges with spin–orbit coupling (methods run: r²SCAN, r²SCAN+SOC) used 4.6 vCPU-minutes.", "A calculation may also rest on runs that weren't added for it."]}}